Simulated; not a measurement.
{"title": "CCl₄ breaking its C–Cl bond, on bare Pt(111)", "sort": "an etchant's dissociation", "process": "chemical etching, by neutral molecules or atoms in a vacuum, with no ions, light or solvent", "equation": "the surface + CCl₄(g) → CCl₃ (near the surface, with no covalent bond to it) + Cl (on 1 Pt)", "notation": "A star marks an atom that is bound to the rest of the solid, a dot a dangling bond, and (g) one molecule or atom in the gas.", "surface": "bare Pt(111).", "molecules": ["CCl₄, carbon tetrachloride"], "series": [{"series": "A molecule breaks one of its bonds on a bare surface (the surface: bare Pt(111))", "what_changes": "the etchant", "here": "CCl₄"}, {"series": "A molecule breaks one of its bonds on a bare surface (the etchant: CCl₄)", "what_changes": "the surface and its site", "here": "bare Pt(111)"}], "method": {"slab": "The slab was cut from the bulk crystal, with 4 atomic layers. The lowest 2 are held at the bulk's places. For this record DFT relaxed all but the 32 held atoms of the slab's 64 (Pt₆₄), in a periodic cell of 11.10 by 11.10 Å at 120° (1.07 nm²) that is 25 Å high.", "dft": "Plane-wave PAW DFT, with a cutoff of 570 eV (around which the plane waves fade out), a 3×3 mesh of k-points centred on Γ, Gaussian smearing of 0.2 eV and a dipole correction. Each gas is one molecule in a box, at the same cutoff. Structures were converged on r²SCAN+rVV10's own forces, to 0.03 eV/Å unless a doubt says otherwise, by our optimiser, in which a learned potential only chooses the next point. Each energy is then a single point with a search for lower electronic states, magnetic ones included. The values in rev-vdW-DF2 and RPBE are such single points on r²SCAN+rVV10's structures, and not those methods' own minima or saddles. RPBE has no dispersion term, so can put a state that dispersion binds, as it does a large adsorbed molecule, far too high.", "search": "Paths were searched with the potential PET-MAD (PET-MAD-S 1.6, learned from r²SCAN without spin), with D3(BJ) added. From 2 choices of reacting atoms it relaxed 105 poses with the bonds half made, tried to climb from 11 of them to saddles, and drove the bonds from 10 other starts, and found 10 paths, repeats included. The choices were of these sorts: with only Cl drawn to Pt; with Cl drawn to Pt and C to Pt. 6 of the lowest paths were then tried in DFT. The record gives one that runs downhill from the gas if there is one, and otherwise the lowest, preferring those without side reactions. Each saddle has a negative curvature in DFT, and was followed down on both sides. A lower path, or another reaction altogether, may exist. Any barrier between the gas and the path's start wasn't searched for in DFT. Beside those counts, a second search from 32 new starts, with another learned potential, offered DFT two further paths. DFT's search for the path ran out of steps or time, and left lower saddles that it had converged but not followed. They may belong to other motions, such as a fragment's hop. The lowest product was sought from poses of the whole gas, and then by 625 relaxations in another learned potential, with the fragments set down at random sites or as in like cases' products. DFT relaxed 4 of the forms that those searches gave. The times that are listed leave out those searches' runs on the potentials.", "zero_point_terms": "They are harmonic, from the vibrations of 6 atoms at and around the reacting bonds, with all the others held.", "warnings": "The optimiser's points go through the program's interface for dynamics, which can warn of a trajectory's energy whenever the search jumps to an unrelated structure. A real change of electronic state at a given structure shows against its single point, and is then listed as a doubt."}, "known_errors": ["This sort of step hasn't been checked against measurements. Where 17 saddles from the same search were set against experiments, mostly for small molecules on silicon and metals, r²SCAN+rVV10's energy from the gas was off by 0.38 eV on average (70% of their mean size), and too low in 16. In a related check of 14 measured bonds of H, O, Cl and I atoms to metals, r²SCAN+rVV10 overbound by a mean 12% (28% in the four with a halogen), where RPBE erred by 5%.", "In a random 44 steps with a whole barrier, a harder search from another seed moved that by a mean 0.04 eV (3%), and lowered no highest saddle by over 0.05 eV, but in two it found only a barrier 0.3 or 0.5 eV (5 or 48%) higher. Of eight with a partial or stray path, it lowered one by 1.05 eV (75% of those barriers' mean). Of 11 with no barrier, it gave a saddle in one. ", "Energies are electronic ones, extrapolated to no smearing, with no zero-point, thermal or entropy terms and no spin–orbit coupling. They hold for this slab and coverage, and the slab's size wasn't varied for this case."], "doubts": ["Some of these results are doubtful; see the notes after them."], "reacting_bonds": {"mechanism_searched": "One C–Cl bond parts. The halves were drawn towards open atoms of the surface, but are free to end anywhere, or to part further.", "site_and_mechanism": "with only Cl drawn to Pt", "bonds_to_break": ["Cl66–C65"], "pairs_that_the_search_drew_together": ["Pt49–Cl66"]}, "outcome": "One saddle was found on the path. The lowest product found with no other bond of the gas parted is CCl₃ (on 2 Pt) + Cl (on 3 Pt). At another site the product's fragments didn't hold, but parted further as DFT relaxed them, for a reaction energy of -2.77 eV in r²SCAN+rVV10.", "values": [{"quantity": "barrier", "definition": "The energy of the saddle less that of the path's start.", "eV": {"r²SCAN+rVV10": 0.25, "rev-vdW-DF2": 0.25, "RPBE": 0.25}, "agreement": "The slab's 2 methods with dispersion span 0.00 eV, or 0% of r²SCAN+rVV10's value.", "zero_point_term_to_add_eV": {"r²SCAN+rVV10": -0.02}}, {"quantity": "saddle's energy from the gas", "definition": "The energy of the saddle less that of the reactants apart. It's negative where the saddle lies below the gas's level.", "eV": {"r²SCAN+rVV10": -0.52, "rev-vdW-DF2": -0.28, "RPBE": 0.87}, "agreement": "The slab's 2 methods with dispersion agree on the sign, and span 0.24 eV, or 46% of r²SCAN+rVV10's value. RPBE, without dispersion, has the opposite sign to r²SCAN+rVV10.", "zero_point_term_to_add_eV": {"r²SCAN+rVV10": -0.02}}, {"quantity": "reverse barrier", "definition": "The energy of the saddle less that of the path's end.", "eV": {"r²SCAN+rVV10": 0.08, "rev-vdW-DF2": -0.05, "RPBE": 0.01}, "agreement": "The slab's 2 methods with dispersion disagree on the sign, and span 0.13 eV.", "zero_point_term_to_add_eV": {"r²SCAN+rVV10": 0.0}}, {"quantity": "largest rise", "definition": "Each method's own largest rise from one state to a later one, between the reactants and the products, among the states that it calculated. In r²SCAN+rVV10 it's from the path's start to the saddle.", "eV": {"r²SCAN+rVV10": 0.25, "rev-vdW-DF2": 0.3, "RPBE": 0.87}, "agreement": "The slab's 2 methods with dispersion span 0.05 eV, or 20% of r²SCAN+rVV10's value.", "zero_point_term_to_add_eV": {"r²SCAN+rVV10": -0.02}}, {"quantity": "adsorption energy", "definition": "The energy of the path's start less that of the reactants apart. It's negative where the gas binds, before it reacts. Only places near the reacting sites were searched.", "eV": {"r²SCAN+rVV10": -0.77, "rev-vdW-DF2": -0.53, "RPBE": 0.62}, "agreement": "The slab's 2 methods with dispersion agree on the sign, and span 0.24 eV, or 31% of r²SCAN+rVV10's value. RPBE, without dispersion, has the opposite sign to r²SCAN+rVV10.", "zero_point_term_to_add_eV": {"r²SCAN+rVV10": 0.0}}, {"quantity": "reaction energy", "definition": "The energy of the path's end less that of the reactants apart. It's negative where the step releases energy. The product is the minimum in which this path ends, and may not be the lowest.", "eV": {"r²SCAN+rVV10": -0.6, "rev-vdW-DF2": -0.23, "RPBE": 0.86}, "agreement": "The slab's 2 methods with dispersion agree on the sign, and span 0.37 eV, or 62% of r²SCAN+rVV10's value. RPBE, without dispersion, has the opposite sign to r²SCAN+rVV10.", "zero_point_term_to_add_eV": {"r²SCAN+rVV10": -0.02}}, {"quantity": "reaction energy to the lowest product found", "definition": "The energy of the same bond's splitting, to the lowest product of a separate search over sites and conformers, which a learned potential proposed and DFT relaxed. No path to that product was calculated. This case's series take this value. In it C65 is bonded to Cl69, Cl67, Cl68 and Pt50; Cl66 is bonded to Pt54, Pt53 and Pt58.", "eV": {"r²SCAN+rVV10": -2.5, "rev-vdW-DF2": -1.91, "RPBE": -0.28}, "agreement": "The slab's 2 methods with dispersion agree on the sign, and span 0.59 eV, or 24% of r²SCAN+rVV10's value. RPBE, without dispersion, has the same sign as r²SCAN+rVV10."}], "rate_constants": {"about": "log₁₀ of rates in s⁻¹ over one saddle at one site, by harmonic transition-state theory. Each takes its method's energies, and r²SCAN+rVV10's quantum vibrations of the atoms that the zero-point terms cover, with those under 50 cm⁻¹ raised to that. The spread is that of the methods with dispersion. It isn't the whole error, since tunnelling, other paths, anharmonic motion and the other atoms' entropy are left out. None is given where a barrier is too low for the theory, or from a molecule that the method binds by under 3kT. They haven't been checked against measurements, and aren't rates of growth or etching.", "tables": [{"of": "From the gas over the saddle. It's for a free site and an ideal gas at 1 Torr, and holds while adsorbed molecules mostly desorb again. None is given where they would mostly fill the site.", "rates": [{"celsius": 600, "log10_per_second": {"r²SCAN+rVV10": null, "rev-vdW-DF2": 4.1, "RPBE": -2.5}}]}, {"of": "From the path's start over the saddle. The molecule can desorb instead, so this doesn't rank gases by how readily they react.", "rates": [{"celsius": 25, "log10_per_second": {"r²SCAN+rVV10": 8.8, "rev-vdW-DF2": 8.7, "RPBE": null}, "spread_in_decades": 0.1}, {"celsius": 250, "log10_per_second": {"r²SCAN+rVV10": 10.6, "rev-vdW-DF2": 10.6, "RPBE": null}, "spread_in_decades": 0.0}, {"celsius": 600, "log10_per_second": {"r²SCAN+rVV10": 11.5, "rev-vdW-DF2": 11.5, "RPBE": null}, "spread_in_decades": 0.0}]}, {"of": "Backwards from the path's end over the saddle.", "rates": [{"celsius": 25, "log10_per_second": {"r²SCAN+rVV10": 10.4, "rev-vdW-DF2": null, "RPBE": null}}, {"celsius": 250, "log10_per_second": {"r²SCAN+rVV10": 11.0, "rev-vdW-DF2": null, "RPBE": null}}, {"celsius": 600, "log10_per_second": {"r²SCAN+rVV10": 11.3, "rev-vdW-DF2": null, "RPBE": null}}]}]}, "notes": ["In rev-vdW-DF2 the atoms' moments differ much from r²SCAN+rVV10's in the saddle and the path's end.", "In RPBE the atoms' moments differ much from r²SCAN+rVV10's in the saddle and the path's end."], "states": {"about": "All of these are r²SCAN+rVV10's, unless a key names another method. An atom's number is its place in the cell, and a bonded neighbour is any atom within about 1.3 times the sum of the covalent radii, which at a saddle can be a mere contact. Energies count from the surface before the step, with any arriving gas far away. An imaginary wavenumber is from DFT's curvature along a direction that the optimiser's model gave, so its size is a lower limit. Atoms' moments are Hirshfeld's. Where a molecule has no bound empty level, its LUMO is a state of its box. A d band's centre is taken from 10 eV below the Fermi level to 5 eV above. The dipole is the whole cell's, and is positive where its positive end is on top.", "in_order": [{"state": "the surface before the step", "is": "a minimum", "bonded_neighbours_Å": {"Pt49": "9 Pt at 2.78 to 2.79"}, "bader_charges_e": {"Pt49": -0.05}, "work_function_eV": 5.82, "d_band_centres_from_the_fermi_level_eV": {"Pt49": -2.43}, "dipole_e_Å": 0.0}, {"state": "the arriving gas", "is": "a molecule of CCl₄", "lengths_Å": {"Cl66–C65": 1.77}, "bonded_neighbours_Å": {"C65": "Cl67 1.77, Cl68 1.77, Cl69 1.77, Cl66 1.77", "Cl66": "C65 1.77"}, "bader_charges_e": {"C65": 0.54, "Cl66": -0.13}, "homo_lumo_gap_eV": {"r²SCAN+rVV10": 5.31}}, {"state": "the path's start", "is": "a minimum", "energy_eV": -0.77, "lengths_Å": {"Cl66–C65": 1.77, "Pt49–Cl66": 2.92}, "bonded_neighbours_Å": {"Pt49": "9 Pt at 2.77 to 2.81", "C65": "Cl67 1.76, Cl66 1.77, Cl68 1.79, Cl69 1.79", "Cl66": "C65 1.77"}, "bader_charges_e": {"Pt49": -0.03, "C65": 0.51, "Cl66": -0.11, "sum over the atoms from the gas": 0.08}, "work_function_eV": 4.99, "dipole_e_Å": 0.49, "other_bonds_since_the_reactants": "Pt52–Cl68 and Pt64–Cl69 formed"}, {"state": "the saddle", "is": "a saddle", "energy_eV": -0.52, "lengths_Å": {"Cl66–C65": 2.5, "Pt49–Cl66": 2.3}, "imaginary_wavenumber_per_cm": 166, "bonded_neighbours_Å": {"Pt49": "Cl66 2.30, 9 Pt at 2.80 to 2.82", "C65": "Cl68 1.70, Cl69 1.70, Cl67 1.70", "Cl66": "Pt49 2.30"}, "bader_charges_e": {"Pt49": 0.12, "C65": 0.44, "Cl66": -0.33, "sum over the atoms from the gas": -0.1}, "moments_muB": {"cell": -1.0, "Pt49": -0.02, "C65": 0.25, "Cl66": 0.01}, "work_function_eV": 5.01, "dipole_e_Å": 0.47}, {"state": "the path's end", "is": "a minimum", "energy_eV": -0.6, "lengths_Å": {"Cl66–C65": 3.38, "Pt49–Cl66": 2.29}, "bonded_neighbours_Å": {"Pt49": "Cl66 2.29, 9 Pt at 2.78 to 2.83", "C65": "Cl67 1.69, Cl68 1.69, Cl69 1.69", "Cl66": "Pt49 2.29"}, "bader_charges_e": {"Pt49": 0.13, "C65": 0.41, "Cl66": -0.41, "sum over the atoms from the gas": -0.22}, "moments_muB": {"cell": -2.64, "Pt49": -0.02, "C65": 0.44, "Cl66": 0.0}, "work_function_eV": 5.22, "dipole_e_Å": 0.35}]}, "structures": {"about": "Positions in Å of the reacting groups and the atoms that hold them, with the vacuum along +z. The minima and saddles are r²SCAN+rVV10's. The slab is periodic in its plane, so two bonded atoms may be printed a cell apart.", "the path's start": "Pt49 0.00 6.43 12.79; Pt52 1.41 4.00 12.81; Pt64 -1.41 4.00 12.81; C65 -0.01 4.76 16.21; Cl66 -0.03 6.46 15.72; Cl67 -0.04 4.65 17.97; Cl68 1.46 3.97 15.59; Cl69 -1.46 3.93 15.55", "the saddle": "Pt49 0.00 6.42 12.86; Pt52 1.41 3.98 12.80; Pt64 -1.41 3.98 12.80; C65 -0.01 4.30 16.33; Cl66 0.00 6.50 15.15; Cl67 -0.03 4.89 17.93; Cl68 1.43 3.60 15.77; Cl69 -1.45 3.61 15.75", "the path's end": "Pt49 0.00 6.41 12.85; Pt52 1.41 3.98 12.81; Pt64 -1.41 3.98 12.82; C65 -0.01 3.77 16.50; Cl66 0.00 6.85 15.11; Cl67 -0.01 4.81 17.83; Cl68 1.44 3.46 15.69; Cl69 -1.44 3.46 15.67"}, "notes_on_the_results": {"doubts": ["The program warned of the electronic state or energy of the lowest product (unconfirmed nonmagnetic state).", "The program warned of the electronic state or energy of the surface before the step (unconfirmed nonmagnetic state).", "The program warned of the electronic state or energy of the path's start (unconfirmed state).", "The program warned of the electronic state or energy of the saddle (unconfirmed state).", "The program warned of the electronic state or energy of the path's end (unconfirmed state)."]}, "run_times": ["search for the step's paths with the learned potential PET-MAD and D3(BJ) (69 atoms): 1,956 s on 16 vCPUs (AMD EPYC).", "starts for a second search with the learned potential PET-MAD and D3(BJ) (69 atoms): 265 s on 8 vCPUs (AMD EPYC).", "searches for saddles and their ends with a learned potential, and not DFT (69 atoms): 15 s on one shared H100.", "single points on a second search's paths with the learned potential PET-MAD and D3(BJ) (69 atoms): 30 s on 4 vCPUs (AMD EPYC).", "r²SCAN+rVV10 relaxation, with the learned potential PET-MAD choosing the steps, 7 runs (64 to 69 atoms): 194 to 1,311 s each on 16 vCPUs (AMD EPYC 9755, Intel Xeon, Intel Xeon 6975P-C).", "r²SCAN+rVV10 single point, with a search for lower electronic states, 12 runs (64 to 69 atoms): 1,917 to 8,810 s each on 16 vCPUs (AMD EPYC, AMD EPYC 9755, Intel Xeon, Intel Xeon 6975P-C).", "r²SCAN+rVV10 relaxation of a molecule in the DFT code, with the learned potential PET-MAD choosing the steps (5 atoms): 25 s on 8 vCPUs (AMD EPYC).", "r²SCAN+rVV10 single point of a molecule in the DFT code, with a search for lower electronic states (5 atoms): 27 s on 8 vCPUs (AMD EPYC).", "r²SCAN+rVV10 search for saddles and their ends in the DFT code, with the learned potential PET-MAD choosing the steps (69 atoms): 36,679 s on 16 vCPUs (Intel Xeon).", "r²SCAN+rVV10 search for saddles and their ends in the DFT code, with the learned potential PET-MAD choosing the steps (69 atoms): 55,274 s on 32 vCPUs (Intel Xeon).", "r²SCAN+rVV10 single point, with a search for lower electronic states, 3 runs (69 atoms): 1,588 to 1,996 s each on 32 vCPUs (AMD EPYC 9755, Intel Xeon 6975P-C).", "rev-vdW-DF2 single point, with a search for lower electronic states, 2 runs (64 to 69 atoms): 768 to 917 s each on 16 vCPUs (AMD EPYC, AMD EPYC 9755).", "RPBE single point, with a search for lower electronic states, 2 runs (64 to 69 atoms): 556 to 1,265 s each on 16 vCPUs (Intel Xeon, Intel Xeon Platinum 8259CL).", "rev-vdW-DF2 single point of a molecule in the DFT code, with a search for lower electronic states (5 atoms): 25 s on 8 vCPUs (Intel Xeon).", "RPBE single point of a molecule in the DFT code, with a search for lower electronic states (5 atoms): 13 s on 8 vCPUs (Intel Xeon).", "rev-vdW-DF2 single points on 3 structures in the DFT code, with a search for lower electronic states (69 atoms): 1,110 s on 32 vCPUs (AMD EPYC 9755).", "RPBE single points on 3 structures in the DFT code, with a search for lower electronic states (69 atoms): 1,216 s on 32 vCPUs (Intel Xeon 6975P-C).", "r²SCAN+rVV10 force constants by finite differences in the DFT code, 2 runs (69 atoms): 3,472 to 3,712 s each on 32 vCPUs (AMD EPYC 9755).", "r²SCAN+rVV10 force constants by finite differences in the DFT code (5 atoms): 105 s on 8 vCPUs (Intel Xeon).", "r²SCAN+rVV10 force constants by finite differences in the DFT code, 2 runs (64 to 69 atoms): 307 to 1,957 s each on 16 vCPUs (Intel Xeon, Intel Xeon 6975P-C)."]}